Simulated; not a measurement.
{"formula": "SmCrO3", "space_group": "Pnma", "property": "sound speeds, the Debye temperature, and rough estimates of the thermal conductivity", "method": {"name": "Christoffel's equation for sound, starting from the crystal as relaxed in PBEsol", "program": "dft", "run_in": "PBEsol", "by_quantity": ["Debye temperature, longitudinal speed of sound, transverse speed of sound: PBEsol, from the elastic constants"], "in_general": "The elastic constants, from strained cells in the ground state's own method, give the speeds and the Debye temperature. Cahill's model gives the conductivity of a glass, and Slack's formula a rough one for the crystal, with no scattering calculated and the anharmonicity guessed from Poisson's ratio. In our test on 51 measured crystals, with r²SCAN's elastic constants, Slack's was typically off by a factor of 2.6, either way. The ground state's own program gives the stresses. Our own scripts fit the elastic constants to them, and apply the published formulas.", "caveats": ["Our PAW files hold the 4f electrons of Sm in the core, as those of a trivalent ion, so its 4f moments and levels are left out unless a method treats that shell by name."]}, "values": {"longitudinal_sound_speed_of_a_polycrystal_in_km/s": 6.56, "shear_sound_speed_of_a_polycrystal_in_km/s": 3.51, "Debye_mean_of_the_sound_speeds_in_km/s": 3.9, "highest_sound_speed_in_any_direction_in_km/s": 6.99, "lowest_sound_speed_in_any_direction_in_km/s": 2.72, "acoustic_impedance_of_a_polycrystal_in_MRayl": 49.5, "Debye_temperature_from_the_elastic_constants_in_K": 522, "least_lattice_thermal_conductivity_at_300_K_by_Cahill's_model_in_W/(m_K)": 1.25, "lattice_thermal_conductivity_at_300_K_by_Slack's_formula_in_W/(m_K)": 7.1}, "structure": {"cell": {"a": 5.498, "b": 7.575, "c": 5.29}, "sites": [["Sm", "4c", 0.0588, 0.25, 0.4857], ["Cr", "4a", 0, 0, 0], ["O", "4c", 0.4779, 0.25, 0.5871], ["O", "8d", 0.2055, 0.5458, 0.7023]], "relaxed_in": "PBEsol", "starting_structure": "a calculated one from the Materials Project"}, "notes_on_the_results": {"notes": ["Sound, from the elastic constants by the DFT code's PBEsol: in a polycrystal 6.56 km/s lengthwise and 3.51 in shear, from a bulk modulus of 201 GPa, a shear modulus of 93.0 GPa and a density of 7.55 g/cm³. Its acoustic impedance is 49.5 MRayl.", "The three waves' speeds in km/s are 6.05, 3.95 and 3.75 along a; 6.99, 3.75 and 3.38 along b; 6.36, 3.95 and 3.38 along c. Over all directions they range from 2.72 to 6.99.", "Debye temperature: 522 K, from a mean speed of 3.90 km/s, which is over the single crystal's directions and weights the slowest waves most.", "Cahill's model gives 1.25 W/(m K) at 300 K for the conductivity that its lattice would have as a glass, which is roughly the least that it could have.", "Slack's formula gives 7.1 W/(m K) at 300 K, for 20 atoms in the primitive cell and a Grüneisen parameter of 1.77, which is only guessed from Poisson's ratio, 0.30. No scattering of phonons was calculated."]}, "run_times": {"this_calculation": ["PBEsol relaxation in a fixed cell for the elastic constants, 7 runs (20 atoms, 90 k-points, spin-polarised): from 18 s (1 step) to 69 s (4 steps) on 16 vCPUs, summing to 5.1 min."]}}